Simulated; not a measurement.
{"formula": "PtS2", "space_group": "Fd-3m", "property": "infrared spectrum", "method": {"name": "r²SCAN, from the harmonic vibrations at Γ and the Born charges", "program": "dft", "known_error": "In our tests of r²SCAN on 200 measured infrared and Raman lines of 41 crystals, half of the frequencies were within 1.6% and nine in ten within 7%, soft ones worst, but no intensity was compared with a measurement."}, "notes": ["By symmetry, the optical modes are A1g + Eg + 2T2g, seen in Raman spectra alone; 3T1u, seen in infrared spectra alone; and 2A2u + 2Eu + T1g + 2T2u, seen in neither.", "Only a few kinds of bond are examined in naming a mode's motion, so it may also stretch others.", "The lines are at their harmonic, transverse frequencies. Stability away from Γ wasn't calculated. Intensities are areas, averaged over directions and for a mole of the formula as it's written. A relative one has the largest as 100, and is null where symmetry forbids the line. Only the main shares of the kinetic energy are given.", "The values leave out spin–orbit coupling.", "The remaining notes are on the crystal's structure and ground state.", "The gap in r²SCAN is typically 20 to 30% too narrow, by our tests."], "values": {"infrared_active_lines": 3, "strongest_line_cm-1": 314, "its_intensity_km_per_mol": 370, "total_intensity_km_per_mol": 378, "highest_polar_longitudinal_frequency_cm-1": 330, "lines": [{"frequency_cm-1": 94, "symmetry": "T2u", "relative_intensity": null, "raman_active": false, "kinetic_energy": "Pt 81%, S 19%"}, {"frequency_cm-1": 163, "symmetry": "T1u", "relative_intensity": 1, "raman_active": false, "kinetic_energy": "Pt 89%"}, {"frequency_cm-1": 166, "symmetry": "Eu", "relative_intensity": null, "raman_active": false, "kinetic_energy": "Pt 92%"}, {"frequency_cm-1": 218, "symmetry": "A2u", "relative_intensity": null, "raman_active": false, "kinetic_energy": "Pt 100%"}, {"frequency_cm-1": 282, "symmetry": "T2g", "relative_intensity": null, "raman_active": true, "kinetic_energy": "S 100%"}, {"frequency_cm-1": 284, "symmetry": "T1g", "relative_intensity": null, "raman_active": false, "kinetic_energy": "S 100%", "motion": "stretches Pt–S"}, {"frequency_cm-1": 296, "symmetry": "Eg", "relative_intensity": null, "raman_active": true, "kinetic_energy": "S 100%", "motion": "stretches Pt–S"}, {"frequency_cm-1": 314, "symmetry": "T1u", "relative_intensity": 100, "raman_active": false, "kinetic_energy": "S 84%, Pt 16%", "motion": "stretches Pt–S"}, {"frequency_cm-1": 318, "symmetry": "T2u", "relative_intensity": null, "raman_active": false, "kinetic_energy": "S 81%, Pt 19%", "motion": "stretches Pt–S"}, {"frequency_cm-1": 322, "symmetry": "Eu", "relative_intensity": null, "raman_active": false, "kinetic_energy": "S 92%", "motion": "stretches Pt–S"}, {"frequency_cm-1": 322, "symmetry": "T1u", "relative_intensity": 1, "raman_active": false, "kinetic_energy": "S 81%, Pt 19%", "motion": "stretches Pt–S"}, {"frequency_cm-1": 331, "symmetry": "A2u", "relative_intensity": null, "raman_active": false, "kinetic_energy": "S 100%"}, {"frequency_cm-1": 348, "symmetry": "T2g", "relative_intensity": null, "raman_active": true, "kinetic_energy": "S 100%", "motion": "stretches Pt–S"}, {"frequency_cm-1": 353, "symmetry": "A1g", "relative_intensity": null, "raman_active": true, "kinetic_energy": "S 100%"}]}, "structure": {"origin_choice": 2, "cell": {"a": 10}, "sites": [["Pt", "16c", 0, 0, 0], ["S", "32e", 0.2385, 0.2385, 0.2385]], "relaxed_in": "r²SCAN", "starting_structure": "a calculated one from the Alexandria database"}, "ground_state": {"method": "r²SCAN", "program": "dft", "energy_above_hull_meV_per_atom": 0, "magnetic_order": "none"}, "notes_on_the_results": {"notes": ["The Born charges, as means over directions and each element's atoms, are 1.86 for Pt and −0.93 for S. A line's dipole needn't follow from the mean Born charges, since their principal values run from 0.81 to 3.97 for Pt and from −1.54 to 0.28 for S. A flat surface's strongest phonon polariton, at which the permittivity is −1, lies at 328 cm⁻¹."]}, "run_times": {"this_property": ["r²SCAN DFPT Γ-point phonons, permittivity and Born charges with their ground state (12 atoms, 4×4×4 k-mesh, further k-points of its own for the field's response): 28 s on 16 vCPUs (Intel Xeon)."]}}